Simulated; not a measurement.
{"material": "amorphous As₂₉Ga₁₈S₅₃", "nominal_atomic_percent": {"As": 29.0, "Ga": 18.0, "S": 53.0}, "how_its_cells_were_made": "A learned potential (a NEP) cooled 6 melts of about 100 atoms (starting temperature 1200 K) at 0.7 K/ps, under 0.3 GPa, and another, PET-MAD, annealed them. VASP, in r²SCAN+rVV10 without spin, then relaxed each glass's atoms and volume at 0 K. The melts were cooled under a load, which was chosen to bring six trial glasses near their measured densities. So fast a quench leaves more disorder than a real glass has, and the composition may really crystallise or unmix.", "cell": "Number 4 of 6. One cell's values scatter about the glass's.", "atoms_in_the_cell": {"As": 30, "Ga": 18, "S": 54}, "structure": {"method": "A learned potential's quench, last relaxed in r²SCAN+rVV10 by our DFT code.", "cubic_cell_side_angstrom": 13.599, "positions_angstrom": {"As": [[10.18, 8.49, 9.35], [6.74, 4.01, 8.84], [7.72, 2.9, 10.87], [12.18, 1.7, 7.33], [9.41, 7.51, 11.61], [4.95, 1.55, 12.28], [2.87, 2.83, 7.32], [9.36, 0.31, 2.91], [0.22, 6.38, 7.19], [1.52, 8.99, 5.73], [9.53, 2.48, 1.68], [9.92, 1.15, 8.6], [8.61, 11.16, 9.89], [6.17, 7.81, 5.27], [11.89, 10.94, 12.58], [0.77, 8.66, 8.08], [8.81, 9.16, 13.37], [3.45, 10.7, 0.93], [12.89, 4.9, 11.32], [4.56, 8.95, 13.02], [9.46, 7.41, 3.11], [11.98, 6.7, 13.03], [9.45, 11.27, 12.25], [4.44, 7.09, 1.12], [4.64, 5.31, 9.54], [2.21, 0.12, 9.99], [11.36, 6.62, 6.74], [1.97, 12.47, 4.7], [10.08, 3.16, 10.04], [11.09, 9.18, 0.67]], "Ga": [[2.36, 2.71, 4.19], [7.31, 2.51, 0.67], [12.83, 1.26, 3.01], [4.52, 0.09, 5.89], [8.15, 13.37, 6.19], [0.99, 9.14, 12.61], [1.89, 6.05, 12.62], [6.04, 0.16, 9.24], [10.99, 4.45, 4.2], [10.77, 10.39, 2.87], [6.36, 5.52, 3.04], [13.2, 11.72, 8.85], [11.45, 12.21, 5.49], [6.79, 8.25, 9.51], [3.89, 3.57, 1.17], [12.53, 3.42, 0.9], [4.25, 10.09, 4.13], [12.7, 0.95, 10.82]], "S": [[1.12, 3.34, 5.95], [10.96, 5.06, 0.55], [12.52, 1.14, 0.82], [9.51, 9.26, 4.33], [2.61, 9.53, 2.68], [4.74, 6.27, 4.43], [6.32, 9.45, 3.69], [9.0, 3.6, 3.51], [6.63, 0.53, 13.4], [8.06, 13.39, 10.21], [7.48, 0.14, 4.03], [13.0, 13.18, 6.91], [7.39, 6.8, 11.16], [1.71, 11.53, 9.62], [2.89, 8.26, 11.69], [11.21, 6.48, 9.08], [2.5, 13.26, 6.72], [4.15, 12.51, 3.92], [12.87, 3.55, 3.24], [8.58, 1.85, 6.98], [1.06, 0.57, 11.85], [2.43, 4.3, 2.65], [12.74, 9.29, 11.26], [6.58, 10.36, 10.41], [10.92, 4.43, 6.48], [0.58, 3.94, 12.92], [4.01, 5.33, 13.17], [11.03, 0.74, 4.43], [9.57, 11.68, 6.55], [1.47, 0.7, 3.31], [4.85, 7.41, 8.74], [6.64, 6.78, 1.19], [4.36, 2.36, 5.45], [3.69, 9.41, 6.19], [12.53, 9.9, 7.69], [3.49, 4.98, 7.59], [1.31, 6.77, 5.26], [6.1, 12.65, 7.18], [3.39, 1.57, 0.27], [7.97, 6.33, 4.57], [5.28, 2.26, 8.85], [11.66, 12.62, 10.2], [11.47, 6.62, 3.77], [8.46, 8.19, 7.97], [10.99, 2.12, 11.81], [13.44, 2.26, 9.03], [1.53, 11.11, 13.51], [0.5, 7.27, 0.45], [12.59, 11.14, 3.91], [1.02, 6.0, 10.51], [5.88, 3.33, 2.33], [7.52, 4.15, 12.69], [9.63, 12.1, 1.75], [4.38, 13.18, 10.98]]}}, "density": {"method": "The volume that VASP's r²SCAN+rVV10 gave after the learned potential's quench.", "known_error": "It was about 4% under the measured density in 32 chalcogenide glasses and films.", "g_per_cm3": 3.46}, "thermal_conductivity": {"method": "Calculated by the harmonic theory of Allen and Feldman, in r²SCAN+rVV10 without spin, by our plane-wave PAW DFT code. That relaxed the cell's atoms again at its volume, to 0.003 eV/Å, and found its force constants by perturbation theory, at 420 eV and Γ. They were interpolated to 4×4×4 wavevectors. The long-ranged forces of the Born charges are left out in this cell, where the filled and empty levels at that k-point, which may be a defect's, lie within 0.5 eV, and the levels there are smeared by 0.05 eV. A mode's diffusivity sums its couplings to the others by the heat flux, and we gave that sum's delta function a Gaussian's standard deviation of 0.55 meV, which is four spacings of the lower half of the modes. The modes have Bose–Einstein statistics, and the structure is frozen at every temperature. Anharmonicity, the long free paths of sound waves, any electrons' heat and a film's interfaces are left out.", "known_error": "It usually reads low, and it failed its check on changes. For about 35 chalcogenide glasses and films at room temperature, it gave a median of about 0.75 of the measured value, and 0.6 to 1.15 for eight in ten. Most bulk selenides read about 0.7, as did Ge₂Sb₂Te₅, the best-measured film, while one laboratory's films and two Te-rich glasses mostly read high. It followed the changes among bulk Ge–Ga–Se glasses, but among like tellurides it did worse than assuming none. Other temperatures are unchecked, and many such glasses soften or crystallise below 600 K.", "at_300_k_w_per_m_k": 0.223, "along_x_y_and_z_at_300_k_w_per_m_k": [0.232, 0.215, 0.221], "by_temperature_w_per_m_k": {"100 K": 0.184, "150 K": 0.204, "200 K": 0.214, "250 K": 0.219, "300 K": 0.223, "400 K": 0.226, "500 K": 0.228, "600 K": 0.229}}, "run_times": ["r²SCAN+rVV10 relaxation, perturbation theory and Allen–Feldman sums in our DFT code (102 atoms): 2,125 s on 16 vCPUs (AMD EPYC)."]}